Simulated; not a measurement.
{"material": "amorphous Al₅₄Na₂₅P₁₁Si₁₀ oxide", "nominal_atomic_percent": {"Al": 22.41, "Na": 10.37, "O": 58.51, "P": 4.56, "Si": 4.15}, "how_its_cells_were_made": "The learned potential PET-MAD-S 1.6 cooled 6 melts of about 102 atoms (starting temperature 3300 to 3700 K) at 73 to 82 K/ps, with its pressure corrected to DFT's, to 45% of their starting temperature, and then to 300 K in a few ps. VASP, in r²SCAN+rVV10 without spin, then relaxed each glass's atoms and volume at 0 K. Springs kept the hot anions from pairing. So fast a quench leaves more disorder than a real glass has, and the composition may really crystallise or unmix.", "cell": "Number 6 of 6. One cell's values scatter about the glass's.", "atoms_in_the_cell": {"Al": 23, "Na": 10, "O": 60, "P": 5, "Si": 4}, "structure": {"method": "A learned potential's quench, last relaxed in r²SCAN+rVV10 by our DFT code.", "cubic_cell_side_angstrom": 10.97, "positions_angstrom": {"Al": [[8.23, 2.4, 0.04], [4.55, 7.86, 8.27], [5.36, 10.46, 9.81], [8.08, 10.23, 10.49], [7.97, 4.92, 1.8], [0.93, 10.54, 6.02], [9.93, 8.69, 1.09], [10.29, 0.33, 1.25], [8.16, 9.91, 7.86], [7.12, 7.26, 10.48], [2.24, 7.58, 6.06], [4.45, 8.02, 1.01], [9.99, 8.44, 5.78], [8.64, 6.48, 4.65], [1.0, 5.22, 9.32], [5.38, 5.32, 1.37], [0.28, 5.49, 6.27], [0.11, 10.55, 9.43], [8.47, 9.82, 3.51], [2.54, 9.7, 8.11], [1.67, 0.61, 2.82], [3.15, 9.87, 4.81], [7.29, 7.21, 7.24]], "Na": [[6.3, 4.4, 4.8], [5.32, 10.82, 6.8], [9.87, 7.34, 8.99], [8.34, 4.5, 8.13], [2.27, 6.75, 3.07], [5.44, 7.92, 3.95], [2.96, 4.0, 6.76], [2.31, 3.48, 0.94], [7.2, 2.31, 3.05], [10.39, 3.6, 2.98]], "O": [[2.88, 8.51, 0.35], [3.33, 8.15, 4.78], [0.78, 10.26, 7.84], [5.58, 8.11, 10.65], [3.99, 10.85, 10.97], [8.51, 3.25, 1.48], [4.79, 6.21, 8.87], [4.6, 9.39, 2.11], [5.37, 1.09, 8.86], [0.6, 6.38, 10.59], [6.94, 5.93, 0.65], [8.67, 5.41, 3.34], [0.26, 1.43, 2.22], [10.93, 5.54, 8.0], [6.66, 2.68, 10.27], [0.6, 3.69, 10.18], [9.34, 1.97, 6.12], [4.26, 4.69, 0.13], [4.49, 10.95, 4.47], [8.31, 0.51, 4.12], [1.64, 10.48, 4.16], [6.86, 2.85, 7.73], [0.78, 8.61, 5.87], [9.72, 9.94, 2.32], [8.74, 8.39, 7.15], [5.81, 8.09, 7.08], [10.73, 9.91, 0.12], [7.66, 6.69, 8.9], [8.76, 8.32, 4.4], [9.53, 5.56, 0.76], [6.96, 9.57, 2.77], [4.74, 3.49, 8.82], [9.28, 2.87, 9.62], [3.15, 1.62, 3.03], [2.79, 7.91, 7.72], [0.96, 1.37, 5.87], [7.44, 6.11, 5.88], [0.88, 5.11, 1.83], [7.63, 0.0, 6.61], [0.22, 1.27, 10.07], [2.81, 10.36, 6.46], [8.76, 0.74, 0.41], [0.16, 2.65, 7.98], [6.45, 10.61, 0.4], [1.92, 5.89, 5.85], [1.93, 10.19, 9.84], [4.45, 6.64, 2.05], [8.45, 8.48, 0.1], [6.29, 4.39, 2.51], [6.94, 9.9, 9.11], [10.02, 10.36, 5.71], [5.51, 0.92, 2.45], [10.88, 7.41, 1.75], [4.27, 9.6, 8.7], [0.07, 3.87, 5.64], [2.62, 4.82, 8.95], [1.97, 10.61, 1.37], [5.12, 2.42, 4.44], [10.13, 6.61, 5.57], [9.33, 10.39, 9.07]], "P": [[2.72, 10.04, 0.2], [10.94, 6.02, 1.02], [5.98, 2.5, 8.88], [4.54, 1.3, 3.65], [10.77, 2.61, 9.48]], "Si": [[10.88, 2.45, 6.33], [8.8, 0.52, 5.65], [5.87, 10.35, 1.9], [4.14, 4.89, 9.5]]}}, "density": {"method": "The volume that VASP's r²SCAN+rVV10 gave after the learned potential's quench.", "known_error": "It was 4% from the measured density (root mean square) in 45 oxide glasses and dense films.", "g_per_cm3": 2.61}, "thermal_conductivity": {"method": "Calculated by the harmonic theory of Allen and Feldman, in r²SCAN+rVV10 without spin, by our plane-wave PAW DFT code. That relaxed the cell's atoms again at its volume, to 0.003 eV/Å, and found its force constants by perturbation theory, at 500 eV and Γ. They were interpolated to 4×4×4 wavevectors, with the long-ranged forces of the Born charges. A mode's diffusivity sums its couplings to the others by the heat flux, and we gave that sum's delta function a Gaussian's standard deviation of 1.4 meV, which is four spacings of the lower half of the modes. The modes have Bose–Einstein statistics, and the structure is frozen at every temperature. Anharmonicity, the long free paths of sound waves, any electrons' heat and a film's interfaces are left out.", "known_error": "It usually reads low, and it failed its check on films. For about 55 bulk oxide glasses at room temperature, it gave a median 0.8 of the measured value, and 0.65 to 1.1 for eight in ten. About a quarter of those were measured as diffusivities, which we multiplied by our own heat capacities. For 19 oxide and nitride films the median was 0.8 too, but that range was 0.5 to 1.6, and it predicted the changes between one laboratory's films no better than assuming none. In–Zn and In–Ga–Zn oxides read 0.45 to 0.75, and no oxide of Hf or Zr could be checked. Other temperatures are nearly unchecked, and the cold values can be much lower still, as Si₃N₄'s was at 100 K.", "cautions": ["Some of these results are doubtful; see the notes after them."], "at_300_k_w_per_m_k": 0.934, "along_x_y_and_z_at_300_k_w_per_m_k": [0.998, 0.957, 0.846], "by_temperature_w_per_m_k": {"100 K": 0.461, "150 K": 0.644, "200 K": 0.773, "250 K": 0.866, "300 K": 0.934, "400 K": 1.02, "500 K": 1.07, "600 K": 1.1}, "notes_on_the_results": {"cautions": ["In this cell, some interpolated modes away from Γ are imaginary, and are left out.", "In this cell, halving or doubling the Gaussian changes the value at 100 K by 18%."]}}, "dielectric_response": {"method": "Perturbation theory in r²SCAN+rVV10 by our DFT code, on a shifted 2×2×2 mesh, with the ions' part from the harmonic modes at Γ. One soft mode can dominate that part in a cell.", "known_error": "These weren't themselves checked against measurements. In 356 oxide cells both constants were a median 2% above those of a method in VASP, whose static constant erred by about 25% against measured oxides. That one was 1.6 to 1.8 times too high for five of nine films with much La or Zr, and only 0.4 to 0.6 of the four highest measured constants, those of Nb₂O₅, SrTa₂O₆, LaLuO₃ and a bismuth borate.", "electronic_dielectric_constant": 2.39, "static_dielectric_constant": 6.9, "mean_born_charges_e": {"Al": 2.58, "Na": 1.12, "O": -1.66, "P": 3.37, "Si": 3.06}}, "run_times": ["r²SCAN+rVV10 relaxation, perturbation theory with a field and Allen–Feldman sums in our DFT code (102 atoms): 401 s on 16 vCPUs (AMD EPYC)."]}